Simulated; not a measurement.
{"formula": "BaLaMn2O6", "space_group": "P4/mmm", "property": "surface energy and work function", "of": {"face": "(0 0 1)", "terminations": ["Mn, with 2 O at 0.13 Å beneath it as cut", "BaO, with Mn at 1.96 Å beneath it as cut"]}, "method": {"name": "r²SCAN on a slab", "program": "dft", "known_error": "In our r²SCAN tests on four faces of Fe and Ni, work functions were 0.25 to 1.0 eV too low, and Fe's mean surface energy matched measurement; other magnets' are untested."}, "notes": ["The slab was started in the crystal's magnetic order, and no other was tried at the face.", "The surface stress is rough: in our test on one face of a metal, it went from 0.8 to 1.9 N/m with the mesh and the thickness.", "The moments are sizes, for each element's outermost atoms, however deep those lie. Each is within a sphere whose radius is about 0.4 of its atom's shortest bond, so a change in that bond at the face changes the value by that alone.", "The cut breaks 26.3 Ba–O (2.86 Å) and 6.6 Mn–O (1.97 Å) bonds per nm², for the two new faces together.", "The slab's two sides differ, so its energy and stress are their means, and any pair of numbers is in the order of the terminations.", "The slab's atoms weren't shaken in DFT, so any distortion that orders the orbitals at the face may have been missed. In our tests with a U on six faces whose ions have a choice of orbitals, shaking lowered two surface energies, by 12 and 23%.", "The slab is bare and stoichiometric. A learned potential (PET-OMat) chose its cut and starting positions, from which r²SCAN relaxed it, with its middle held. A reconstruction may have been missed, and no other thickness was tried.", "The remaining notes are on the crystal's structure and ground state.", "Without a U, r²SCAN can turn an insulating oxide or halide with moments into a metal.", "r²SCAN can give a metal moments that are too large, or that the real one lacks, and can choose the wrong order."], "caution": "Some of these results are doubtful; see the notes after them.", "values": {"mean_surface_energy_J_per_m2": 1.05, "work_function_eV": [5.36, 1.5], "mean_tensile_surface_stress_averaged_over_directions_N_per_m": 2.6, "outer_atoms_move_out_from_slab_middle_A": [{"Mn": -0.03}, {"Ba": -0.1, "O": -0.06}], "moment_within_spheres_of_topmost_atoms_μB": [{"Mn": 3.2}, {"Mn": 2.89}], "their_moment_within_spheres_in_the_crystal_μB": [{"Mn": 3.0}, {"Mn": 3.0}]}, "structure": {"cell": {"a": 3.9, "c": 7.804}, "sites": [["Ba", "1a", 0, 0, 0], ["La", "1b", 0, 0, 0.5], ["Mn", "2h", 0.5, 0.5, 0.2519], ["O", "1c", 0.5, 0.5, 0], ["O", "1d", 0.5, 0.5, 0.5], ["O", "4i", 0, 0.5, 0.2686]], "relaxed_in": "r²SCAN", "starting_structure": "a calculated one from the Materials Project", "slab": {"atoms": 20, "thickness_A": 15.6, "surface_cell": {"a": 3.9, "b": 3.9, "gamma": 90.0}}}, "ground_state": {"method": "r²SCAN", "program": "dft", "energy_above_hull_meV_per_atom": 3, "magnetic_order": "ferromagnetic"}, "notes_on_the_results": {"notes": ["In r²SCAN+U (U = 1.7 eV on Mn) the crystal is a metal. Here it's relaxed and cut without the U, which our slabs keep only for closed shells, or for magnets with a clear gap. The slab's d or f electrons may still have settled in other orbitals than the crystal's, which isn't checked directly.", "The remaining notes are on the crystal's structure and ground state.", "Learned potentials relaxed some other structures of this formula and put them higher, and DFT didn't calculate them, so one may still be lower.", "The Mn ions lie on a symmetry axis and, by a rough count from the net moment, may have their d level partly filled, and no run started from a Jahn–Teller distortion that alternates from ion to ion. So r²SCAN could have missed a gap that needs such a distortion, or an order of the orbitals or charges."]}, "run_times": {"this_property": ["The learned potential PET-OMat, first guess at the structure, which DFT may not use (10 atoms): 10 s on 4 vCPUs (AMD EPYC).", "The learned potential PET-OMat, screening and relaxations of candidate slabs, 3 runs (at most 96 atoms): from 39 s (1 face) to 4.4 min (12 faces) on 16 vCPUs (AMD EPYC), summing to 6.2 min.", "r²SCAN relaxation in a fixed cell, 3 runs (spin-polarised, cell with vacuum): from 45 s (20 atoms, 100 k-points, 6 steps) to 2.8 min (60 atoms, 25 k-points, 6 steps) on 16 vCPUs (AMD EPYC), summing to 5.1 min.", "r²SCAN single point, 6 runs (spin-polarised): from 19 s (10 atoms, 1,764 k-points) to 3.1 min (60 atoms, 49 k-points, cell with vacuum) on 16 vCPUs (AMD EPYC), summing to 6.7 min.", "Together these used 4.8 vCPU-hours.", "These runs were for 3 cuts of its faces together."]}}